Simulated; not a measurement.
{"formula": "WCl6", "space_group": "R-3", "property": "relaxed structure and ground state", "method": {"name": "optB88-vdW", "program": "VASP 6.6.1", "in_general": "The crystal is relaxed with density functional theory in VASP, a plane-wave PAW code, using optB88-vdW, a nonlocal van der Waals functional, with spin. DFT starts from a learned potential's guess (PET-MAD or PET-OMat) where that lies near the starting structure, and from the starting structure too where the guess goes far. A few collinear magnetic orders are tried wherever a moment survives, and the relaxation keeps the starting symmetry unless such an order lowers it. All this is at 0 K, for perfectly ordered crystals, without zero-point energy, spin–orbit coupling or a Hubbard U. VASP gives the energies, forces and stresses, and our own optimiser moves the atoms and the cell, with the stress corrected for the finite cutoff."}, "values": {"volume_Å3_per_atom": 25.38, "density_g_per_cm3": 3.71, "formation_energy_eV_per_atom": -1.123, "band_gap_eV": 1.57, "least_direct_gap_eV": 1.59, "magnetic_order": "none"}, "structure": {"cell": {"a": 6.075, "c": 16.681}, "sites": [["W", "3a", 0, 0, 0], ["Cl", "18f", 0.0036, 0.3122, 0.0799]], "relaxed_in": "optB88-vdW", "starting_structure": "a measured one from the Crystallography Open Database", "before_relaxation": {"space_group": "R-3", "cell": {"a": 6.088, "c": 16.68}, "sites": [["W", "3a", 0, 0, 0], ["Cl", "18f", 0, 0.295, 0.08]]}}, "measured": ["Measured at an unlisted temperature: a = 6.088 Å and c = 16.680 Å (Recueil des Travaux Chimiques des Pays-Bas et de la Belgique 62, 197, 1943; COD 1537510). Cells that old were often given in kX units, and so may be 0.2% too short. The relaxed volume is 0.4% smaller. In the measured cell, the relaxed fractional coordinates put every atom within 0.10 Å of its measured place. One W atom's 6 nearest Cl in the measured crystal lie at a mean of 2.24 Å, and in the relaxed one the same atoms lie at a mean of 2.31 Å. Either the calculation or the measurement may be at fault, since published coordinates are often much less sure than the cell."], "notes_on_the_results": {"notes": ["Relaxed WCl₆: space group R-3, 7 atoms in the primitive cell, 25.38 Å³ per atom, 3.71 g/cm³", "Neighbours: W has 6 Cl at 2.31 Å [WCl₆ octahedron]. Cl has 1 W at 2.31 Å.", "The strongest bonds, judged by their lengths, form separate WCl₆ groups, and the shortest contact between those is Cl–Cl at 3.48 Å.", "Formation energy: −1.123 eV per atom, from bcc W (space group Im-3m) and Cl₂ molecules.", "Magnetism: no moments survive from a start with parallel spins.", "Band gap (optB88-vdW): 1.57 eV, indirect, from a point near k = (0.14, 0, 0) to Γ. At their nearest, the two edges' k-points lie 0.17 Å⁻¹ apart. The least direct gap is 1.59 eV, at Γ. Here k is in the reciprocal axes of the conventional cell."]}, "run_times": {"this_calculation": ["VASP, optB88-vdW single point (7 atoms, 3×3×3 k-mesh, spin-polarised, light settings): 37 s on 16 vCPUs (AMD EPYC).", "The learned potential PET-OMat, finite-difference Hessian to precondition DFT's relaxation, 2 runs (7 atoms): 8 to 10 s each on 4 vCPUs (AMD EPYC).", "VASP, optB88-vdW relaxation, 2 runs (7 atoms): 84 s (3×3×3 k-mesh, 5 steps) and 99 s (5×5×5 k-mesh, 3 steps) on 16 vCPUs (AMD EPYC).", "VASP, optB88-vdW single point with band energies (7 atoms, 4×4×4 k-mesh, bands at 152 k-points): 87 s on 16 vCPUs (AMD EPYC).", "Together these used 83 vCPU-minutes."]}}